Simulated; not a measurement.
{"formula": "C10H16ClNO", "space_group": "P2_1", "property": "band gap", "method": {"name": "HSE06, without phonons or spin–orbit coupling, but for the values that name the coupling", "program": "dft", "known_error": "In our tests on crystals of molecules or rare-gas atoms, HSE06's gap was 2 to 4.6 eV narrower than our G₀W₀'s and 3.8 narrower than one measured band gap, though 0.3 above one edge of absorption."}, "structure": {"cell": {"a": 7.135, "b": 6.122, "c": 12.126, "beta": 101.09}, "sites": [["C", "2a", 0.0438, 0, 0.3112], ["C", "2a", 0.1649, 0.3173, 0.9899], ["C", "2a", 0.2114, 0.6071, 0.456], ["C", "2a", 0.1972, 0.1623, 0.9119], ["C", "2a", 0.2235, 0.2769, 0.1043], ["C", "2a", 0.2277, 0.8812, 0.3041], ["C", "2a", 0.288, 0.9667, 0.9483], ["C", "2a", 0.3143, 0.0816, 0.1412], ["C", "2a", 0.3463, 0.9265, 0.0624], ["C", "2a", 0.3757, 0.0287, 0.2645], ["H", "2a", 0.015, 0.5742, 0.7698], ["H", "2a", 0.0715, 0.1299, 0.3736], ["H", "2a", 0.0633, 0.3895, 0.667], ["H", "2a", 0.0666, 0.6579, 0.4591], ["H", "2a", 0.0941, 0.4703, 0.9628], ["H", "2a", 0.1567, 0.193, 0.8225], ["H", "2a", 0.1983, 0.3971, 0.1655], ["H", "2a", 0.2102, 0.4711, 0.3982], ["H", "2a", 0.2011, 0.7409, 0.2474], ["H", "2a", 0.2859, 0.5598, 0.5395], ["H", "2a", 0.3288, 0.9143, 0.4774], ["H", "2a", 0.3155, 0.847, 0.8873], ["H", "2a", 0.4187, 0.7747, 0.0905], ["H", "2a", 0.4537, 0.7362, 0.4128], ["H", "2a", 0.5, 0.3076, 0.3236], ["H", "2a", 0.5102, 0.9362, 0.2749], ["O", "2a", 0.3966, 0.2119, 0.3369], ["N", "2a", 0.3171, 0.7913, 0.4172], ["Cl", "2a", 0.3058, 0.0734, 0.6306]], "relaxed_in": "r²SCAN+rVV10", "starting_structure": "a measured one from the Crystallography Open Database"}, "values": {"band_gap_eV": 5.17, "gap_type": "direct", "valence_top_at": "Γ", "conduction_bottom_at": "Γ", "least_direct_gap_eV": 5.17, "band_gap_with_spin_orbit_eV": 5.17}, "ground_state": {"method": "r²SCAN+rVV10", "program": "dft", "energy_above_hull_meV_per_atom": 128, "band_gap_eV": 4.39, "magnetic_order": "none"}, "notes_on_the_results": {"notes": ["Spin–orbit coupling doesn't change the gap in r²SCAN on this structure, and so is taken not to change HSE06's."]}, "run_times": {"this_property": ["HSE06 single point with band energies (58 atoms, 12 k-points, bands at 6 k-points): 26 s on 16 vCPUs (AMD EPYC).", "r²SCAN single point, 2 runs (58 atoms): 9 s (18 k-points) and 19 s (90 k-points) on 16 vCPUs (AMD EPYC).", "r²SCAN single point with band energies, 2 runs (58 atoms, 18 k-points): 16 s (bands at 20 k-points) and 33 s (bands at 73 k-points) on 16 vCPUs (AMD EPYC).", "r²SCAN+SOC single point with band energies (58 atoms, 18 k-points, with a search for the band edges over many further k-points): 1.9 min on 16 vCPUs (AMD EPYC).", "Together these used 57 vCPU-minutes.", "Of these, the runs added for a study of the band edges with spin–orbit coupling (methods run: r²SCAN, r²SCAN+SOC) used 50 vCPU-minutes.", "A calculation may also rest on runs that weren't added for it."]}}